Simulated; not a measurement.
{"formula": "Sr2Ga2S5", "space_group": "Pbca", "property": "electric field gradients and quadrupole couplings", "method": {"name": "r²SCAN", "program": "dft", "known_error": "In our tests on 74 crystals, 83 quadrupole couplings of various elements lay typically 10% from the measured ones, and within 25% four times in five, though small ones can be far off."}, "notes": ["The gradients are for atoms at rest. Vzz is the tensor's principal value of largest size. A coupling is the size of eQVzz/h, for the isotope's tabulated quadrupole moment Q (Stone, IAEA, INDC(NDS)-0833, 2021). A site's number counts its element's sites in the structure's order.", "The remaining notes are on the crystal's structure and ground state.", "The gap in r²SCAN is typically 20 to 30% too narrow, by our tests."], "caution": "Some of these results are doubtful; see the notes after them.", "structure": {"cell": {"a": 11.202, "b": 12.569, "c": 12.065}, "sites": [["Sr", "8c", -0.0005, 0.1972, 0.0236], ["Sr", "8c", 0.2478, 0.191, 0.7455], ["Ga", "8c", 0.06, 0.5485, 0.2039], ["Ga", "8c", 0.2245, 0.0273, 0.4633], ["S", "8c", 0.0067, 0.7181, 0.2235], ["S", "8c", 0.0709, 0.5635, 0.8834], ["S", "8c", 0.0964, 0.0243, 0.8788], ["S", "8c", 0.2355, 0.2045, 0.4851], ["S", "8c", 0.2484, 0.0396, 0.1375]], "relaxed_in": "r²SCAN", "starting_structure": "a measured one from the Crystallography Open Database"}, "values": {"sites": {"Sr1": {"Vzz_1e21_V_per_m2": -4.54, "asymmetry": 0.73, "isotope": "87Sr", "quadrupole_coupling_size_MHz": 33.5, "highest_NQR_line_MHz": 5.33}, "Sr2": {"Vzz_1e21_V_per_m2": -2.45, "asymmetry": 0.67, "isotope": "87Sr", "quadrupole_coupling_size_MHz": 18.1, "highest_NQR_line_MHz": 2.9}, "Ga1": {"Vzz_1e21_V_per_m2": 4.82, "asymmetry": 0.83, "Vzz_axis": "at 85° to its shortest bond (to S)", "isotope": "69Ga", "quadrupole_coupling_size_MHz": 19.9, "highest_NQR_line_MHz": 11.1}, "Ga2": {"Vzz_1e21_V_per_m2": -4.22, "asymmetry": 0.78, "Vzz_axis": "at 17° to its shortest bond (to S)", "isotope": "69Ga", "quadrupole_coupling_size_MHz": 17.4, "highest_NQR_line_MHz": 9.56}, "S1": {"Vzz_1e21_V_per_m2": 9.44, "asymmetry": 0.24, "isotope": "33S", "quadrupole_coupling_size_MHz": 15.8, "highest_NQR_line_MHz": 8.0}, "S2": {"Vzz_1e21_V_per_m2": -12.0, "asymmetry": 0.72, "isotope": "33S", "quadrupole_coupling_size_MHz": 20.2, "highest_NQR_line_MHz": 10.9}, "S3": {"Vzz_1e21_V_per_m2": 8.91, "asymmetry": 0.64, "isotope": "33S", "quadrupole_coupling_size_MHz": 15.0, "highest_NQR_line_MHz": 7.97}, "S4": {"Vzz_1e21_V_per_m2": 9.29, "asymmetry": 0.24, "isotope": "33S", "quadrupole_coupling_size_MHz": 15.6, "highest_NQR_line_MHz": 7.87}, "S5": {"Vzz_1e21_V_per_m2": -9.51, "asymmetry": 0.53, "isotope": "33S", "quadrupole_coupling_size_MHz": 16.0, "highest_NQR_line_MHz": 8.35}}}, "ground_state": {"method": "r²SCAN", "program": "dft", "energy_above_hull_meV_per_atom": 7, "magnetic_order": "none"}, "notes_on_the_results": {"notes": ["By Löwdin's projections, Ga1's p orbital along the axis of Vzz holds 0.54 electrons, and the two across it 0.58 each on average; Ga2's p orbital along the axis of Vzz holds 0.60 electrons, and the two across it 0.55 each on average. These counts move charge from anions to cations, so they compare only between sites with like neighbours, and to about 0.03 electron. In our tests an imbalance of under 0.2 electron followed the gradient poorly.", "Where the asymmetry is near 1, Vzz's sign and axis say little."]}, "run_times": {"this_property": ["r²SCAN single point with electric field gradients (72 atoms, 36 k-points): 54 s on 16 vCPUs (AMD EPYC).", "r²SCAN single point (72 atoms, 36 k-points): 3.4 min on 16 vCPUs (Intel Xeon).", "Together these used 69 vCPU-minutes."]}}